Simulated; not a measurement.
{"series": "Core levels after adsorption of the methylaluminium chlorides on hydroxylated anatase TiO₂(001), with 4.7 terminal OH per nm²", "what_changes": "the number of Cl", "about": "These values are gathered from the members' own records, and the series may have further members that aren't given here. A pair of members is compared in the methods that have both. The methods disagree on it if two put it in opposite orders, each by more than any stated margin, and it's otherwise too close to tell if one is within that margin. Signs are counted likewise. A percentage is null where the mean size is within the margin. Agreement between methods doesn't show that they're right.", "quantities": [{"quantity": "Al 2p3/2 binding energy from the clean face's vacuum level, in eV", "methods_and_checks": ["Plane-wave PAW DFT in VASP 6.6.1, as the difference of total energies with and without a core hole, corrected on a surface for the hole's periodic images. Each functional takes the same structure, which r²SCAN+rVV10 in our DFT code relaxed, mostly from a learned potential's proposal. Each element's binding energies are tied to one measured line, so the functionals' agreement on their size shows little, and it's their changes between members that test them. The runs have a frozen core, and on our test molecules r²SCAN's 2p shifts of Al, Si, P and S were on average 6 to 7% larger than all-electron PySCF's, by up to 0.6 eV, and some metals' were off by as large a share or more. A small shift whose initial- and final-state parts nearly cancel can be off by a larger one. A member with unlike atoms of an element gives the sort that its note names. Unless the quantity names an element, that atom can be of another element from one member to the next, as the one that binds comes first. Outside metals each face has its own zero, its vacuum level, so a change of binding energy between faces includes that of their potentials, and spectra wouldn't show it as it stands. Members can differ in their site and coverage, and their own records have the known errors."], "members": [{"member": "AlMe3", "note": "2p3/2 of Al in AlMe3, bonded to 3 C, and to O of the surface; its sort is unchecked against measurements", "r²SCAN": 77.38, "HSE06": 77.32, "PBEsol": 77.31}, {"member": "AlMe2Cl", "note": "2p3/2 of Al in AlMe2Cl, bonded to 2 C and Cl, and to O of the surface; its sort is unchecked against measurements", "r²SCAN": 78.34, "HSE06": 78.3, "PBEsol": 78.22}, {"member": "AlCl3", "note": "2p3/2 of Al in AlCl3, bonded to 3 Cl, and to O of the surface; its sort is unchecked against measurements", "r²SCAN": 80.23, "HSE06": 80.21, "PBEsol": 79.98}], "agreement": {"margin": 0.1, "all methods": {"on_each_member's_sign": {"agree": 3, "disagree": 0}, "on_each_pair's_order": {"agree": 3, "disagree": 0}}, "HSE06 against r²SCAN": {"on_each_member's_sign": {"agree": 3, "disagree": 0}, "on_each_pair's_order": {"agree": 3, "disagree": 0}, "mean_difference": -0.04, "mean_absolute_difference_as_percent_of_the_mean_size": 0.1, "mean_absolute_difference_in_changes_between_members_as_percent_of_their_mean_size": 1.4}, "PBEsol against r²SCAN": {"on_each_member's_sign": {"agree": 3, "disagree": 0}, "on_each_pair's_order": {"agree": 3, "disagree": 0}, "mean_difference": -0.147, "mean_absolute_difference_as_percent_of_the_mean_size": 0.2, "mean_absolute_difference_in_changes_between_members_as_percent_of_their_mean_size": 6.3}}}, {"quantity": "shift of the named atom's line from the free molecule's, in eV", "methods_and_checks": ["Plane-wave PAW DFT in VASP 6.6.1, as the difference of total energies with and without a core hole, corrected on a surface for the hole's periodic images. Each functional takes the same structure, which r²SCAN+rVV10 in our DFT code relaxed, mostly from a learned potential's proposal. Each element's binding energies are tied to one measured line, so the functionals' agreement on their size shows little, and it's their changes between members that test them. The runs have a frozen core, and on our test molecules r²SCAN's 2p shifts of Al, Si, P and S were on average 6 to 7% larger than all-electron PySCF's, by up to 0.6 eV, and some metals' were off by as large a share or more. A small shift whose initial- and final-state parts nearly cancel can be off by a larger one. A member with unlike atoms of an element gives the sort that its note names. Unless the quantity names an element, that atom can be of another element from one member to the next, as the one that binds comes first. Outside metals each face has its own zero, its vacuum level, so a change of binding energy between faces includes that of their potentials, and spectra wouldn't show it as it stands. Members can differ in their site and coverage, and their own records have the known errors."], "members": [{"member": "AlMe3", "note": "2p3/2 of Al in AlMe3, bonded to 3 C, and to O of the surface; counted from free AlMe3's Al bonded to 3 C; its sort is unchecked against measurements", "r²SCAN": -1.96, "HSE06": -1.98, "PBEsol": -2.01}, {"member": "AlMe2Cl", "note": "2p3/2 of Al in AlMe2Cl, bonded to 2 C and Cl, and to O of the surface; counted from free AlMe2Cl's Al bonded to 2 C and Cl; its sort is unchecked against measurements", "r²SCAN": -2.12, "HSE06": -2.13, "PBEsol": -2.15}, {"member": "AlCl3", "note": "2p3/2 of Al in AlCl3, bonded to 3 Cl, and to O of the surface; counted from free AlCl3's Al bonded to 3 Cl; its sort is unchecked against measurements", "r²SCAN": -2.41, "HSE06": -2.43, "PBEsol": -2.43}], "agreement": {"margin": 0.1, "all methods": {"on_each_member's_sign": {"agree": 3, "disagree": 0}, "on_each_pair's_order": {"agree": 3, "disagree": 0}}, "HSE06 against r²SCAN": {"on_each_member's_sign": {"agree": 3, "disagree": 0}, "on_each_pair's_order": {"agree": 3, "disagree": 0}, "mean_difference": -0.0167, "mean_absolute_difference_as_percent_of_the_mean_size": 0.8, "mean_absolute_difference_in_changes_between_members_as_percent_of_their_mean_size": 2.2}, "PBEsol against r²SCAN": {"on_each_member's_sign": {"agree": 3, "disagree": 0}, "on_each_pair's_order": {"agree": 3, "disagree": 0}, "mean_difference": -0.0333, "mean_absolute_difference_as_percent_of_the_mean_size": 1.5, "mean_absolute_difference_in_changes_between_members_as_percent_of_their_mean_size": 6.7}}}, {"quantity": "C 1s binding energy from the clean face's vacuum level, in eV", "methods_and_checks": ["Plane-wave PAW DFT in VASP 6.6.1, as the difference of total energies with and without a core hole, corrected on a surface for the hole's periodic images. Each functional takes the same structure, which r²SCAN+rVV10 in our DFT code relaxed, mostly from a learned potential's proposal. Each element's binding energies are tied to one measured line, so the functionals' agreement on their size shows little, and it's their changes between members that test them. The runs have a frozen core, and on our test molecules r²SCAN's 2p shifts of Al, Si, P and S were on average 6 to 7% larger than all-electron PySCF's, by up to 0.6 eV, and some metals' were off by as large a share or more. A small shift whose initial- and final-state parts nearly cancel can be off by a larger one. A member with unlike atoms of an element gives the sort that its note names. Unless the quantity names an element, that atom can be of another element from one member to the next, as the one that binds comes first. Outside metals each face has its own zero, its vacuum level, so a change of binding energy between faces includes that of their potentials, and spectra wouldn't show it as it stands. Members can differ in their site and coverage, and their own records have the known errors."], "members": [{"member": "AlMe3", "note": "1s of C in AlMe3, bonded to 3 H and Al; its sort is unchecked against measurements", "r²SCAN": 288.05, "HSE06": 288.09, "PBEsol": 288.14}, {"member": "AlMe2Cl", "note": "1s of C in AlMe2Cl, bonded to 3 H and Al; its sort is unchecked against measurements", "r²SCAN": 288.35, "HSE06": 288.39, "PBEsol": 288.45}], "agreement": {"margin": 0.1, "all methods": {"on_each_member's_sign": {"agree": 2, "disagree": 0}, "on_each_pair's_order": {"agree": 1, "disagree": 0}}, "HSE06 against r²SCAN": {"on_each_member's_sign": {"agree": 2, "disagree": 0}, "on_each_pair's_order": {"agree": 1, "disagree": 0}, "mean_difference": 0.04, "mean_absolute_difference_as_percent_of_the_mean_size": 0.0, "mean_absolute_difference_in_changes_between_members_as_percent_of_their_mean_size": 0.0}, "PBEsol against r²SCAN": {"on_each_member's_sign": {"agree": 2, "disagree": 0}, "on_each_pair's_order": {"agree": 1, "disagree": 0}, "mean_difference": 0.095, "mean_absolute_difference_as_percent_of_the_mean_size": 0.0, "mean_absolute_difference_in_changes_between_members_as_percent_of_their_mean_size": 3.3}}}, {"quantity": "shift from the substrate's own line, of a surface atom that the species has changed, in eV", "methods_and_checks": ["Plane-wave PAW DFT in VASP 6.6.1, as the difference of total energies with and without a core hole, corrected on a surface for the hole's periodic images. Each functional takes the same structure, which r²SCAN+rVV10 in our DFT code relaxed, mostly from a learned potential's proposal. Each element's binding energies are tied to one measured line, so the functionals' agreement on their size shows little, and it's their changes between members that test them. The runs have a frozen core, and on our test molecules r²SCAN's 2p shifts of Al, Si, P and S were on average 6 to 7% larger than all-electron PySCF's, by up to 0.6 eV, and some metals' were off by as large a share or more. A small shift whose initial- and final-state parts nearly cancel can be off by a larger one. A member with unlike atoms of an element gives the sort that its note names. Unless the quantity names an element, that atom can be of another element from one member to the next, as the one that binds comes first. Outside metals each face has its own zero, its vacuum level, so a change of binding energy between faces includes that of their potentials, and spectra wouldn't show it as it stands. Members can differ in their site and coverage, and their own records have the known errors."], "members": [{"member": "AlMe3", "note": "1s of surface O bonded to H and Ti, and to Al of the species; its sort is unchecked against measurements", "r²SCAN": 1.2, "HSE06": 1.11, "PBEsol": 1.13}, {"member": "AlMe2Cl", "note": "1s of surface O bonded to H and Ti, and to Al of the species; its sort is unchecked against measurements", "r²SCAN": 1.37, "HSE06": 1.3, "PBEsol": 1.29}, {"member": "AlCl3", "note": "1s of surface O bonded to H and Ti, and to Al of the species; its sort is unchecked against measurements", "r²SCAN": 1.63, "HSE06": 1.57, "PBEsol": 1.55}], "agreement": {"margin": 0.1, "all methods": {"on_each_member's_sign": {"agree": 3, "disagree": 0}, "on_each_pair's_order": {"agree": 3, "disagree": 0}}, "HSE06 against r²SCAN": {"on_each_member's_sign": {"agree": 3, "disagree": 0}, "on_each_pair's_order": {"agree": 3, "disagree": 0}, "mean_difference": -0.0733, "mean_absolute_difference_as_percent_of_the_mean_size": 5.2, "mean_absolute_difference_in_changes_between_members_as_percent_of_their_mean_size": 7.0}, "PBEsol against r²SCAN": {"on_each_member's_sign": {"agree": 3, "disagree": 0}, "on_each_pair's_order": {"agree": 3, "disagree": 0}, "mean_difference": -0.0767, "mean_absolute_difference_as_percent_of_the_mean_size": 5.5, "mean_absolute_difference_in_changes_between_members_as_percent_of_their_mean_size": 2.3}}}, {"quantity": "Cl 2p3/2 binding energy from the clean face's vacuum level, in eV", "methods_and_checks": ["Plane-wave PAW DFT in VASP 6.6.1, as the difference of total energies with and without a core hole, corrected on a surface for the hole's periodic images. Each functional takes the same structure, which r²SCAN+rVV10 in our DFT code relaxed, mostly from a learned potential's proposal. Each element's binding energies are tied to one measured line, so the functionals' agreement on their size shows little, and it's their changes between members that test them. The runs have a frozen core, and on our test molecules r²SCAN's 2p shifts of Al, Si, P and S were on average 6 to 7% larger than all-electron PySCF's, by up to 0.6 eV, and some metals' were off by as large a share or more. A small shift whose initial- and final-state parts nearly cancel can be off by a larger one. A member with unlike atoms of an element gives the sort that its note names. Unless the quantity names an element, that atom can be of another element from one member to the next, as the one that binds comes first. Outside metals each face has its own zero, its vacuum level, so a change of binding energy between faces includes that of their potentials, and spectra wouldn't show it as it stands. Members can differ in their site and coverage, and their own records have the known errors."], "members": [{"member": "AlMe2Cl", "note": "2p3/2 of Cl in AlMe2Cl, bonded to Al; its sort is unchecked against measurements", "r²SCAN": 203.76, "HSE06": 203.74, "PBEsol": 203.78}, {"member": "AlCl3", "note": "2p3/2 of Cl in AlCl3, bonded to Al; its sort is unchecked against measurements", "r²SCAN": 204.37, "HSE06": 204.38, "PBEsol": 204.39}], "agreement": {"margin": 0.1, "all methods": {"on_each_member's_sign": {"agree": 2, "disagree": 0}, "on_each_pair's_order": {"agree": 1, "disagree": 0}}, "HSE06 against r²SCAN": {"on_each_member's_sign": {"agree": 2, "disagree": 0}, "on_each_pair's_order": {"agree": 1, "disagree": 0}, "mean_difference": -0.005, "mean_absolute_difference_as_percent_of_the_mean_size": 0.0, "mean_absolute_difference_in_changes_between_members_as_percent_of_their_mean_size": 4.9}, "PBEsol against r²SCAN": {"on_each_member's_sign": {"agree": 2, "disagree": 0}, "on_each_pair's_order": {"agree": 1, "disagree": 0}, "mean_difference": 0.02, "mean_absolute_difference_as_percent_of_the_mean_size": 0.0, "mean_absolute_difference_in_changes_between_members_as_percent_of_their_mean_size": 0.0}}}]}